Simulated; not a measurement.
{"formula": "CuScTeO6", "space_group": "P4_2nm", "property": "band gap and magnetic moments under pressure", "method": {"name": "r²SCAN, from cells of slightly less and more volume with the shape and atoms relaxed, at 0 K", "program": "dft", "known_error": "In our tests of r²SCAN on nine mostly stiff crystals without moments, the gap's dE/d ln V was on average 1.0 eV from the measured one and its dE/dP 7 meV per GPa, though a soft crystal's error per GPa can be many times that, and those tests say nothing of a magnet's slopes."}, "notes": ["The slopes leave out spin–orbit coupling, which can change them.", "The remaining notes are on the crystal's structure and ground state.", "r²SCAN can choose the wrong magnetic order, or give one to a crystal that really has none."], "caution": "The crystal's structure or ground state is in some doubt; see the notes after the results.", "structure": {"cell": {"a": 4.656, "c": 9.206}, "sites": [["Cu", "2a", 0, 0, 0], ["Sc", "2a", 0, 0, 0.3285], ["Te", "2a", 0, 0, 0.665], ["O", "4c", 0.1846, 0.1846, 0.8277], ["O", "4c", 0.196, 0.196, 0.5097], ["O", "4c", 0.2061, 0.2061, 0.1616]], "relaxed_in": "r²SCAN", "starting_structure": "a calculated one from the Alexandria database"}, "values": {"gap_slope_with_pressure_meV_per_GPa": 23.2, "gap_slope_with_log_volume_eV": -4.18, "least_direct_gap_slope_with_log_volume_eV": -4.12, "log_moment_slope_with_log_volume": -0.06, "hydrostatic_bulk_modulus_GPa": 180}, "ground_state": {"method": "r²SCAN", "program": "dft", "energy_above_hull_meV_per_atom": 54, "band_gap_eV": 0.7, "band_gap_with_spin_orbit_eV": 0.7, "magnetic_order": "antiferromagnetic"}, "notes_on_the_results": {"notes": ["With 2% less and more volume (steps of 0.02 in ln V), and the shape and atoms relaxed, in the same magnetic order, the pressure changes by +3.79 and −3.41 GPa, which is a bulk modulus of 180 GPa. Each 1% of volume changes a by 0.39% and c by 0.23%.", "The r²SCAN gap changes by +85 meV when squeezed and by −82 meV when stretched, so dE/d ln V is −4.18 eV and dE/dP is 23.2 meV per GPa.", "The least direct gap changes by +83 meV when squeezed and by −82 meV when stretched, so its dE/d ln V is −4.12 eV and its dE/dP is 22.9 meV per GPa.", "The integral of the spin density's size, which is 0.22 μB per atom, changes by +0.12% when squeezed and by −0.14% when stretched, so d ln m/d ln V is −0.06.", "The remaining notes are on the crystal's structure and ground state.", "Without a U, the gap in r²SCAN of a compound with moments on an open d shell can be several times too narrow."]}, "run_times": {"this_property": ["r²SCAN relaxation in a fixed cell, 7 runs (36 atoms, 90 k-points, spin-polarised): from 78 s (2 steps) to 4.2 min (3 steps) on 16 vCPUs, summing to 18 min.", "r²SCAN single point with band energies, 3 runs (36 atoms, 90 k-points, spin-polarised): from 80 s (bands at 48 k-points) to 97 s (bands at 70 k-points) on 16 vCPUs (AMD EPYC), summing to 4.3 min.", "Together these used 6.0 vCPU-hours."]}}